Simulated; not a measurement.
{"formula": "NaBe4SbO7", "space_group": "P6_3mc", "property": "second-order optical susceptibility", "method": {"name": "r²SCAN perturbation theory to third order, for the electrons at low frequency with the ions held", "program": "The DFT code, with our own scripts for the figures over directions", "known_error": "In our tests on 17 crystals with gaps over 1.5 eV in r²SCAN, a main entry was typically 15% from the one measured with infrared light and at worst 3 times it, in NaNO₂, and small entries were far rougher."}, "notes": ["The response has local fields but no excitons, and keeps r²SCAN's own gap, which is about 4.6 eV on its k-mesh, though a mesh can miss the band edges.", "d is half of χ⁽²⁾, in Voigt's notation with x along a and z along c. Symmetry, and Kleinman's at low frequency, gives the entries that aren't listed, and all change sign in the inverted crystal.", "A powder's d is Kurtz and Perry's root mean square over orientations, which ignores phase matching. The largest d is a size, without its sign.", "Miller's ratio is the powder's d over the cube of the mean linear susceptibility.", "The values leave out spin–orbit coupling.", "The remaining notes are on the crystal's structure and ground state.", "The gap in r²SCAN is typically 20 to 30% too narrow, by our tests."], "structure": {"cell": {"a": 5.434, "c": 8.86}, "sites": [["Na", "2b", "1/3", "2/3", 0], ["Be", "2a", 0, 0, 0.0646], ["Be", "6c", 0.1657, 0.8343, 0.3125], ["Sb", "2b", "1/3", "2/3", 0.6254], ["O", "2a", 0, 0, 0.2504], ["O", "6c", 0.1614, 0.8386, 0.4972], ["O", "6c", 0.4954, 0.5046, 0.2544]], "relaxed_in": "r²SCAN", "starting_structure": "a measured one from the Crystallography Open Database"}, "values": {"powder_d_pm_per_V": 0.23, "largest_d_with_pump_and_harmonic_polarised_alike_pm_per_V": 0.42, "light_polarised_for_that_d": "along c", "d_pm_per_V": {"d33": 0.42, "d31": -0.21}, "refractive_indices_for_light_polarised": {"across c": 1.767, "along c": 1.764}, "miller_ratio_pm_per_V": 0.024}, "measured": ["Measured: refractive index 1.772 (swedenborgite, single crystal, at 589 nm, in the basal plane).", "Measured: refractive index 1.77 (at 589 nm, along c).", "Measured: refractive index 1.772 (at 589 nm, in the basal plane).", "Measured: refractive index 1.7658 (swedenborgite, single crystal, at 687 nm, along c).", "Measured: refractive index 1.77 (swedenborgite, single crystal, at 589 nm, along c)."], "ground_state": {"method": "r²SCAN", "program": "dft", "energy_above_hull_meV_per_atom": 0, "magnetic_order": "none"}, "run_times": {"this_property": ["r²SCAN DFPT Raman tensors and χ⁽²⁾ with their ground state (26 atoms, 18 k-points, 48-point k-mesh for the density and further k-points of its own for the field's response): 80 s on 16 vCPUs (Intel Xeon)."]}}